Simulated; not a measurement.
{"formula": "LaSnF7", "space_group": "P2_1/c", "property": "Seebeck coefficient against doping and temperature", "of": {"carriers": "holes"}, "method": {"name": "Boltzmann equation at a constant relaxation time, on r²SCAN's bands with spin–orbit coupling", "program": "The DFT code and BoltzTraP2 26.3.1", "known_error": "In our only tests with gaps over 1 eV in r²SCAN, on three oxides and TiCoSb, whose gaps reach 2.2 eV, it fell short of all 14 measured coefficients, typically by a third. Our checks add no k-points between the lines that a note describes, so a value can occasionally be off by several times what they show, above all where many bands cross near an edge, as in a supercell."}, "notes": ["Each mass is that of one parabolic band with as many holes and the same conductivity or Seebeck coefficient.", "While one sign of carrier conducts, the coefficient depends on how the relaxation time changes with energy, and not on its length. The second set of values has scattering in proportion to the density of states, which in doped crystals missed measurements by more, nearly always falling short, and sometimes had the wrong sign.", "Doping only moves the Fermi level in the static crystal's bands, which is crude at 10²¹ per cm³. Phonon drag and polarons are left out, and whether the crystal can be so doped or so heated isn't calculated.", "The remaining notes are on the crystal's structure and ground state.", "The gap of a halide in r²SCAN is typically 25 to 35% too narrow, by our tests."], "caution": "Some of these results are doubtful; see the notes after them.", "structure": {"cell": {"a": 9.32, "b": 5.746, "c": 12.536, "beta": 118.23}, "sites": [["La", "4e", 0.1889, 0.2409, 0.2645], ["Sn", "4e", 0.2734, 0.7446, 0.0424], ["F", "4e", 0.0342, 0.7387, 0.9484], ["F", "4e", 0.037, 0.6008, 0.7313], ["F", "4e", 0.2592, 0.5523, 0.1678], ["F", "4e", 0.2697, 0.0219, 0.1335], ["F", "4e", 0.2833, 0.0414, 0.4585], ["F", "4e", 0.2878, 0.5571, 0.4196], ["F", "4e", 0.4876, 0.2344, 0.363]], "relaxed_in": "r²SCAN", "starting_structure": "a calculated one from the Materials Project"}, "values": {"net_doping_per_cm3": [1e+18, 1e+19, 1e+20, 1e+21], "seebeck_coefficient_microvolt_per_K": {"300 K": [755, 556, 357, 150], "600 K": [806, 608, 409, 211], "900 K": [855, 657, 459, 263]}, "seebeck_coefficient_with_scattering_by_density_of_states_microvolt_per_K": {"300 K": [759, 560, 361, 152], "600 K": [815, 617, 418, 221], "900 K": [869, 671, 473, 278]}, "seebeck_coefficient_by_axis_microvolt_per_K": {"best conducting": {"300 K": [752, 553, 354, 146], "600 K": [798, 600, 402, 202], "900 K": [844, 645, 447, 250]}, "second": {"300 K": [null, null, null, null], "600 K": [null, null, null, null], "900 K": [null, null, null, null]}, "third": {"300 K": [793, 595, 397, 215], "600 K": [988, 790, 592, 404], "900 K": [1063, 864, 666, 468]}}, "conductivity_over_relaxation_time_1e18_per_ohm_m_s": {"300 K": [0.0014, 0.014, 0.14, 1.2], "600 K": [0.00072, 0.0072, 0.071, 0.64], "900 K": [0.00051, 0.0051, 0.05, 0.47]}, "conductivity_over_relaxation_time_by_axis_1e18_per_ohm_m_s": {"best conducting": {"300 K": [0.004, 0.04, 0.4, 3.5], "600 K": [0.002, 0.02, 0.2, 1.8], "900 K": [0.0014, 0.014, 0.14, 1.3]}, "second": {"300 K": [null, null, null, null], "600 K": [null, null, null, null], "900 K": [null, null, null, null]}, "third": {"300 K": [2e-05, 0.0002, 0.002, 0.017], "600 K": [2.3e-05, 0.00023, 0.0023, 0.024], "900 K": [4.3e-05, 0.00043, 0.0044, 0.045]}}, "fermi_level_below_the_valence_band_top_eV": {"300 K": [-0.19, -0.13, -0.07, -0.01], "600 K": [-0.43, -0.31, -0.19, -0.06], "900 K": [-0.67, -0.49, -0.31, -0.13]}, "conductivity_mass_in_electron_masses": {"300 K": [21, 21, 21, 24], "600 K": [39, 39, 39, 44], "900 K": [56, 56, 56, 60]}, "seebeck_mass_in_electron_masses": {"300 K": [7.6, 7.5, 7.4, 6.1], "600 K": [5.6, 5.6, 5.6, 5.3], "900 K": [5.5, 5.5, 5.5, 5.4]}, "highest_power_factor_over_relaxation_time_1e10_W_per_m_K2_s": {"300 K": 3.0, "600 K": 2.9, "900 K": 3.3}, "doping_at_that_power_factor_per_cm3": {"300 K": 6e+20, "600 K": 1e+21, "900 K": 1e+21}, "seebeck_coefficient_at_that_power_factor_microvolt_per_K": {"300 K": 197, "600 K": 211, "900 K": 263}, "gap_of_these_bands_eV": 6.45}, "ground_state": {"method": "r²SCAN", "program": "dft", "energy_above_hull_meV_per_atom": 0, "magnetic_order": "none"}, "notes_on_the_results": {"notes": ["The holes are so heavy that they may hop rather than move in bands, which the calculation assumes.", "The bands have a gap of 6.45 eV, against a gap of 6.45 eV without spin–orbit coupling. r²SCAN puts empty f bands too low and filled ones too high, so these results would be unreliable if the narrow f bands of La lay near a band edge, which this calculation doesn't tell.", "Within 0.3 eV of their top, the valence bands have maxima at Γ (one valley), at the zone-boundary point k = (0, 0, 0.5) (one valley, 0.01 eV lower), at Γ (one valley, 0.09 eV lower), at the zone-boundary point k = (0, 0.5, 0.5) (one valley, 0.11 eV lower) and further off at other points. Here k is in the reciprocal axes of the conventional cell. Valleys with a barrier of under 15 meV between them count as one. Where two bands cross, the interpolation can make the crossing look like a valley.", "The sums count the calculated bands' states within 1.2 eV of the band edges, with BoltzTraP2's limit on the Fermi function's argument (fd._FD_XMAX) set to 60. For the second set, our script finds the mean squared velocity at each energy in bins of 0.005 meV, on up to eight randomly shifted k-meshes.", "BoltzTraP2 interpolated the bands from 174 k-points that symmetry leaves distinct, and misses further points near the edges by about 1 meV. The crystal's lattice planes lie up to 11.0 Å apart, so each k-point near a band edge was put on a line of 12 across the zone, at right angles to those planes. As a check, the sums were repeated with lines of half as many, and with a Fourier series that is smoother from one line to the next, each time with other random shifts. That changes the given tables of Seebeck coefficients and conductivities by 3% or less, with a coefficient's size taken as at least 86 μV/K and at most 500. Any that it changes by over 5%, or doesn't give, is null, as is an axis's coefficient wherever its conductivity is. So is any mass or power factor that rests on one, or itself changes by over 10%, or whose best doping isn't settled.", "The values without an axis are for grains of all orientations side by side. In so low a symmetry the axes are the conductivity's principal ones, which are found anew at each doping and temperature. It can conduct under 5% as well along the second and along the third as it does at best, so the coefficient there is of little use.", "The highest power factor is sought among the dopings of 10¹⁷ to 10²¹ per cm³ that give the coefficient the carriers' own sign, and leave the Fermi level within 0.5 eV of the gap. At 600 and 900 K it is still rising at one of those limits."]}, "run_times": {"this_property": ["r²SCAN+SOC single point with band energies, 2 runs (36 atoms, 18 k-points): 70 s (bands at 25 k-points) and 98 s (bands at 68 k-points) on 16 vCPUs (Intel Xeon).", "r²SCAN+SOC single point with band energies (36 atoms, 18 k-points, bands at 115 k-points): 3.0 min on 16 vCPUs (Intel Xeon).", "BoltzTraP2, band interpolation and Boltzmann transport, 3 runs (36 atoms, 63 bands): from 35 s (174 irreducible k-points) to 51 s (90 irreducible k-points) on 4 vCPUs (AMD EPYC), summing to 2.2 min.", "BoltzTraP2, band interpolation and search for valleys (36 atoms, 63 bands, 65 irreducible k-points): 2 s on 4 vCPUs (AMD EPYC).", "Together these used 1.7 vCPU-hours."]}}